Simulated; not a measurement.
{"step": "Si• + H₂ → Si–H + H", "site": "a dangling bond on Si, backed by three Si (a centre of the Pb family)", "place": "0.9 Å into the Si from interface 1, Si(001) under SiO₂", "stack": "SiO₂ on Si(001) (model 3)", "series": ["the step X• + H₂ → X–H + H (X is the site's own atom), at the dangling bonds in a stack of SiO₂ on Si(001) (model 3)", "X• + H₂ → X–H + H (X is the site's own atom), at the dangling bond that H106 leaves in a stack of SiO₂ on Si(001) (model 3), and in stacks of the same bonding, by the channel's share of Ge"], "model": "The clean cell has 208 atoms and is 10.9 × 10.9 Å in the plane. It repeats 18 Å of Si and 12 Å of amorphous SiO₂, with no vacuum. In the plane the Si has r²SCAN's lattice constant (a = 5.444 Å). The film is one small, fully bonded network of about 2.2 g/cm³, which stands in for the glass. The channel's atoms with one, two and three bonds to O number 2, 5 and 2 at interface 1, and 2, 5 and 0 at interface 2. The cell is one of 48 networks that were annealed by switching bonds under a model of springs, with six H atoms on chosen sorts of site. The learned potential PET-MAD relaxed the lowest, and r²SCAN chose among eight for a low energy, a clean gap, a small field in the channel and a usual density. The cell was aged until 47 anneals and pushes with PET-MAD proposed nothing that r²SCAN put 0.01 eV lower. r²SCAN then relaxed its atoms and its period. A real interface has many local structures, and this is only one. The disorder of so small a cell leaves a built-in field of about 0.5 V/nm in the film, in HSE06, which shifts its levels with depth.", "method": "Plane-wave PAW DFT in our DFT code, with waves that fade out about a cutoff of 510 eV and end at 561, the one k-point (¼, ¼, ¼) and 0.01 eV of Gaussian smearing. A model of springs sketched routes for this step, with its possible partners and the sides from which they meet. A learned potential followed those, and proposed 2 routes. The meta-GGA r²SCAN took a single point at each one's top, and relaxed the ends of each, with all atoms free in a fixed lattice. It ran a climbing-image nudged elastic band of five inner images on 2 of them, and the one with about the lowest top is given, with a preference for the named bonds and for low ends. The screened hybrid HSE06 then relaxed that route's ends and band again. The values in the double range-separated hybrid HISS and the long-range corrected hybrid LC-ωPBE are single points on HSE06's structures. The values in r²SCAN+rVV10 and the GGA RPBE are single points on r²SCAN's structures. The periodic images of each stage's fitted dipole are removed by this study's own model of layered dielectrics. Every functional's start, top and end were solved with a search for lower electronic states. This is one step at one site of one model, and another mechanism can be lower. The energies have no vibrations, tunnelling or temperature.", "known_errors": "Against 10 measured activation energies of H₂'s reaction with dangling bonds and of the H's loss, with zero-point terms, HSE06 was 0.35 eV off on average (16% of their size). That missed our marks, but beat predicting no change between like cases. The others' mean misses were: HISS 0.36 eV (17%), r²SCAN 0.39 eV (18%). At the Si and Ge of a channel, its barriers counted from H₂ in the gas were on average 0.33 eV too low (21%), and its energies to free an H atom 0.48 eV too high (18%). Some of the measured barriers count from H₂ dissolved in the oxide, which could move that first error by 0.1 eV (6%) either way. Those are all in Si, SiGe, SiC or SiO₂, and no other material's, passivant's or step's energy was checked. In 162 cases drawn at random, a wider search from another seed found a top over 0.1 eV lower in r²SCAN for 11, by up to 1.05 eV (65% of its barrier). In 124 cases, VASP's r²SCAN barrier on the same structures differed by 0.01 eV on average (0.9%). A site alone was relaxed once from the clean stack's structure, with no search for lower forms. ", "notes": ["In HSE06 and r²SCAN the H that is given off ends bonded to Si93, and not as a free atom.", "The two paths differ in whether Si87–Si93 changes, so some of the functionals' spread may come from that."], "conventions": "The reaction energy is the end's less the start's. Each is this route's own local minimum, with the reactants or the products side by side, and their lowest form can lie well under it. Atoms keep their numbers in the clean stack, but for added ones and the site's own H, which follow those, and z runs across the layers. Each near atom is given in one periodic image, so a bond may cross the cell's edge. An IAO charge is an atom's charge in our DFT code's intrinsic atomic orbitals.", "bonds_in_HSE06": {"broken": ["H209–H210"], "formed": ["Si93–H210", "Si100–H209"]}, "barrier_eV": {"HSE06": 1.13, "HISS": 1.08, "LC-ωPBE": 1.02, "r²SCAN": 1.14, "r²SCAN+rVV10": 1.14, "RPBE": 1.28}, "reverse_barrier_eV": {"HSE06": 0.63, "HISS": 0.51, "LC-ωPBE": 0.41, "r²SCAN": 0.67, "r²SCAN+rVV10": 0.65, "RPBE": 0.78}, "reaction_energy_eV": {"HSE06": 0.5, "HISS": 0.57, "LC-ωPBE": 0.61, "r²SCAN": 0.48, "r²SCAN+rVV10": 0.48, "RPBE": 0.5}, "eV over the neutral dangling bond alone and H₂ in the gas": {"start": {"HSE06": 0.12, "HISS": 0.09, "LC-ωPBE": 0.12, "r²SCAN": 0.06, "r²SCAN+rVV10": -0.03, "RPBE": 0.31}, "top": {"HSE06": 1.26, "HISS": 1.17, "LC-ωPBE": 1.14, "r²SCAN": 1.2, "r²SCAN+rVV10": 1.1, "RPBE": 1.59}, "end": {"HSE06": 0.62, "HISS": 0.66, "LC-ωPBE": 0.73, "r²SCAN": 0.54, "r²SCAN+rVV10": 0.45, "RPBE": 0.81}}, "eV over the neutral passivated site alone and a free H atom": {"start": {"HSE06": -0.97, "HISS": -0.93, "LC-ωPBE": -0.83, "r²SCAN": -1.16, "r²SCAN+rVV10": -1.23, "RPBE": -1.0}, "top": {"HSE06": 0.16, "HISS": 0.15, "LC-ωPBE": 0.18, "r²SCAN": -0.02, "r²SCAN+rVV10": -0.09, "RPBE": 0.28}, "end": {"HSE06": -0.47, "HISS": -0.36, "LC-ωPBE": -0.23, "r²SCAN": -0.69, "r²SCAN+rVV10": -0.75, "RPBE": -0.5}}, "reaction_energy_between_the_separated_parts_eV": {"HSE06": 1.09, "HISS": 1.02, "LC-ωPBE": 0.96, "r²SCAN": 1.22, "r²SCAN+rVV10": 1.2, "RPBE": 1.31}, "agreement_of_the_functionals": {"spread_of_the_barrier": "0.26 eV, or 23% of HSE06's barrier", "all_give_the_reaction_energy_one_sign": true}, "paths": {"HSE06": {"distance_along_it_angstrom": [0.0, 1.1, 2.89, 3.64, 4.89, 6.4, 7.4], "uncorrected_energy_eV": [0.0, 0.01, 0.06, 0.08, 1.13, 1.04, 0.5], "lengths_angstrom": {"Si93–H210": [5.08, 5.08, 4.47, 4.32, 3.96, 2.55, 1.57], "Si100–H209": [3.24, 2.82, 2.77, 2.41, 1.49, 1.49, 1.49], "H209–H210": [0.74, 0.75, 0.74, 0.75, 1.92, 2.17, 2.7]}}, "r²SCAN": {"distance_along_it_angstrom": [0.0, 1.07, 2.66, 3.86, 5.07, 6.32, 8.07], "uncorrected_energy_eV": [0.0, 0.01, 0.07, 0.09, 0.13, 1.14, 0.48], "lengths_angstrom": {"Si87–Si93": [2.37, 2.37, 2.37, 2.38, 2.37, 2.37, 2.7], "Si93–H210": [5.13, 5.08, 4.66, 4.09, 3.83, 3.25, 1.56], "Si100–H209": [3.25, 2.95, 2.72, 3.12, 2.53, 1.52, 1.49], "H209–H210": [0.74, 0.74, 0.74, 0.74, 0.75, 1.53, 2.7]}}}, "hydrogen's_vibrations_in_r²SCAN": {"moving_atoms_with_all_others_held": ["H209", "H210"], "harmonic_modes_per_cm": {"start": [145, 240, 270, 391, 444, 4400], "top": ["567i", 183, 405, 459, 623, 1910], "end": [474, 593, 632, 659, 1720, 2138], "H₂ in the gas": [4437]}, "zero_point_energy_to_add_eV": {"barrier": {"H": -0.143, "D": -0.101}, "top_over_H₂_in_the_gas": {"H": -0.05, "D": -0.04}, "reverse_barrier": {"H": -0.164, "D": -0.116}, "reaction_energy": {"H": 0.02, "D": 0.014}}}, "rates": {"about": "Estimates as (kT/h) exp(−barrier/kT), with any zero-point term above, and with no entropy or tunnelling. They are for atoms that already lie as at that end, so the supply of a reactant isn't in them. A barrier under 0.15 eV has none, nor has a path with no top between its ends, or an end that is held or that lies over a dip. The isotope ratio is from the harmonic partition functions of the modes above. An error of 0.1 eV is a factor of 18 at 125 °C, and of 6 at 400 °C.", "forward at 125 °C": {"log10_per_second": {"HSE06": 0.4, "HISS": 1.1, "LC-ωPBE": 1.8, "r²SCAN": 0.3, "r²SCAN+rVV10": 0.3, "RPBE": -1.5}, "spread_in_decades": 3.3, "rate_over_that_with_D_for_every_moving_H": 4.9}, "forward at 400 °C": {"log10_per_second": {"HSE06": 5.8, "HISS": 6.1, "LC-ωPBE": 6.6, "r²SCAN": 5.7, "r²SCAN+rVV10": 5.7, "RPBE": 4.6}, "spread_in_decades": 2.0, "rate_over_that_with_D_for_every_moving_H": 2.9}, "reverse at 125 °C": {"log10_per_second": {"HSE06": 7.0, "HISS": 8.5, "LC-ωPBE": 9.8, "r²SCAN": 6.5, "r²SCAN+rVV10": 6.8, "RPBE": 5.1}, "spread_in_decades": 4.7, "rate_over_that_with_D_for_every_moving_H": 3.3}, "reverse at 400 °C": {"log10_per_second": {"HSE06": 9.7, "HISS": 10.6, "LC-ωPBE": 11.3, "r²SCAN": 9.4, "r²SCAN+rVV10": 9.5, "RPBE": 8.5}, "spread_in_decades": 2.8, "rate_over_that_with_D_for_every_moving_H": 2.0}}, "electrons_in_HSE06": {"gap of Si, eV": 1.13, "start": {"iao_charges": {"H209": 0.02, "H210": -0.01, "Si100": -0.08}, "hirshfeld_spins": {"Si100": 0.57}, "localised orbitals over the valence edge of Si": [{"eV": 1.33, "spin": "down", "filling": 0.0, "largest_shares": {"Si100": 0.37}}]}, "top": {"iao_charges": {"H209": -0.06, "H210": 0.0, "Si100": 0.04}, "hirshfeld_spins": {"H210": 0.74}}, "end": {"iao_charges": {"H209": -0.06, "H210": -0.07, "Si100": 0.05}, "hirshfeld_spins": {"Si87": 0.24, "H210": 0.15, "Si93": 0.11, "Si101": 0.09}, "localised orbitals over the valence edge of Si": [{"eV": 0.87, "spin": "down", "filling": 0.0, "largest_shares": {"Si87": 0.21, "H210": 0.15, "Si93": 0.08, "Si101": 0.07}}]}}, "ends_in_HSE06": {"start": [{"atom": "H209", "bonds_angstrom": {"H210": 0.745}}, {"atom": "H210", "bonds_angstrom": {"H209": 0.745}}, {"atom": "Si100", "bonds_angstrom": {"Si105": 2.302, "Si92": 2.308, "Si93": 2.335}, "bond_angles_degrees": [102.6, 114.3, 114.5]}], "end": [{"atom": "H209", "bonds_angstrom": {"Si100": 1.488}}, {"atom": "H210", "bonds_angstrom": {"Si93": 1.572}}, {"atom": "Si100", "bonds_angstrom": {"H209": 1.488, "Si105": 2.303, "Si92": 2.311, "Si93": 2.365}, "bond_angles_degrees": [99.8, 107.5, 109.4, 109.7, 114.2, 115.6]}]}, "near_atoms_in_HSE06_angstrom": {"start": {"H210": [-0.75, -2.77, 0.65], "H209": [-0.72, -2.1, 0.97], "O108": [-1.05, 1.49, -1.53], "O172": [1.25, -0.33, 1.99], "O197": [-3.09, 0.16, -0.19], "Si100": [0.67, -2.39, -1.95], "Si97": [-2.56, 0.89, -1.52], "O203": [1.63, 2.9, -0.64], "O174": [2.6, -2.17, 0.48], "Si135": [2.25, -1.59, 1.96], "O171": [3.36, 0.9, -0.57], "O192": [-2.74, -1.19, 2.01], "O107": [-2.32, -0.27, -2.62], "Si90": [-0.34, 1.86, -3.02], "Si138": [-3.39, 0.17, 1.4], "Si123": [2.92, 2.29, 0.1], "Si93": [2.21, -1.09, -3.12], "Si105": [1.99, -3.44, -0.38], "Si98": [0.82, 3.52, -1.91], "O206": [1.55, -2.8, 2.78], "Si101": [3.88, 0.05, -1.87], "Si82": [0.82, 0.3, -4.4], "O200": [1.39, -4.46, 0.76], "Si134": [-3.38, -2.55, 2.61], "Si92": [-0.57, -3.83, -3.26], "Si117": [1.19, -4.32, 2.37], "O204": [-3.25, -3.84, 1.66], "O190": [-2.32, -4.79, -0.58], "O183": [-0.33, -4.74, 2.72], "Si131": [-3.67, -4.32, 0.17], "Si99": [-1.6, -5.43, -1.89]}, "top, those over 0.1 Å from the start": {"H210": [0.0, 0.0, 0.0], "H209": [-0.31, -1.47, -1.2], "O172": [1.3, -0.35, 2.08], "O192": [-2.67, -1.24, 1.95]}, "end, those over 0.1 Å from the start": {"H210": [1.47, 0.12, -1.85], "H209": [-0.45, -1.62, -1.07], "Si100": [0.54, -2.43, -1.84], "O203": [1.68, 2.82, -0.7], "O171": [3.53, 0.9, -0.49], "Si93": [2.04, -0.93, -2.88], "Si101": [3.97, 0.05, -1.8]}}, "other_routes_in_r²SCAN": ["Its top lies 0.01 eV over the given one's."], "run_times": ["r²SCAN relaxation in our DFT code (208 atoms): 37 s on 16 vCPUs (AMD EPYC).", "r²SCAN single point with a search for lower states in our DFT code, 5 runs (207 to 209 atoms): 67 to 134 s each on 16 vCPUs (AMD EPYC).", "sketches of the reaction's routes from a model of springs: 3 s on 2 vCPUs (AMD EPYC).", "searches for saddles and their ends with a learned potential, and not DFT (209 atoms): 42 s on one shared H100.", "r²SCAN single point in our DFT code, 2 runs (209 atoms): 49 to 52 s each on 16 vCPUs (AMD EPYC).", "r²SCAN relaxation of a reaction's end in our DFT code, 6 runs (207 to 209 atoms): 67 to 332 s each on 16 vCPUs (AMD EPYC).", "r²SCAN elastic band in our DFT code, 2 runs (209 atoms): 751 to 1,641 s each on 16 vCPUs (AMD EPYC).", "HSE06 relaxation in our DFT code (208 atoms): 17 s on one H200.", "HSE06 single point with a search for lower states in our DFT code, 4 runs (207 to 209 atoms): 24 to 30 s each on one H200.", "HSE06 relaxation of a reaction's end in our DFT code, 3 runs (207 to 209 atoms): 19 to 21 s each on one H200.", "HSE06 elastic band in our DFT code (209 atoms): 197 s on one H200.", "HSE06 single point with a search for lower states in our DFT code (209 atoms): 32 s on one H100.", "HISS single point with a search for lower states in our DFT code, 4 runs (207 to 209 atoms): 39 to 50 s each on one H200.", "HISS single point with a search for lower states in our DFT code (209 atoms): 43 s on one H100.", "RPBE single point with a search for lower states in our DFT code, 5 runs (207 to 209 atoms): 53 to 71 s each on 16 vCPUs (AMD EPYC).", "r²SCAN+rVV10 single point with a search for lower states in our DFT code, 5 runs (207 to 209 atoms): 80 to 103 s each on 16 vCPUs (AMD EPYC).", "LC-ωPBE single point with a search for lower states in our DFT code, 4 runs (208 to 209 atoms): 55 to 70 s each on one H200.", "LC-ωPBE single point with a search for lower states in our DFT code (207 atoms): 67 s on one H100.", "r²SCAN displacements of hydrogen in our DFT code, 3 runs (209 atoms): 331 to 432 s each on 16 vCPUs (AMD EPYC)."]}